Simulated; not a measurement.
{"formula": "TaSe2I2", "space_group": "C2/m", "property": "relaxed structure and formation energy", "method": {"name": "r²SCAN+rVV10", "program": "our DFT code", "known_error": "On layered crystals in our tests, it missed measured formation enthalpies by 0.08 eV per atom and volumes by 1.9% on average. Its competing phases and elements may have used any of our builds. Put on one zero, their energies agreed within 0.13 meV per atom in nine of ten, but about one magnetic run in fifty ended in another state."}, "notes": ["A learned potential took the relaxation's first steps, and DFT finished it. No distortion of lower symmetry was looked for, except any that an order of spins or orbitals brings, so the crystal may be unstable against one.", "The values with spin–orbit coupling rest on a further run, with no atom moved. All the others leave it out. In our tests on six compounds, our DFT code and VASP differed by 0.01 eV per atom on average in the coupling's effect on the formation energy.", "The hull is built from a list of measured and predicted phases of these elements, in the same method. Most of those were relaxed by a learned potential and then loosely by DFT, which in a few left the potential's cell as it was.", "In our tests the cohesive energies of 22 transition metals missed by 0.4 eV per atom on average, and a compound carries its elements' errors in proportion.", "A label such as Se1 counts that element's sites, in the structure's order.", "The formation energy is relative to bcc Ta, trigonal Se and solid I₂.", "Our list of phases has no other structure of this formula, so none was compared."], "caution": "Some of these results are doubtful; see the notes after them.", "structure": {"cell": {"a": 7.151, "b": 12.007, "c": 7.459, "beta": 110.01}, "sites": [["Ta", "4g", 0, 0.1204, 0], ["Se", "4i", 0.1273, 0, 0.3138], ["Se", "4i", 0.3232, 0, 0.1249], ["I", "8j", 0.2342, 0.2044, 0.7652]], "relaxed_in": "r²SCAN+rVV10", "before_relaxation": {"source": "a guess, made by putting other elements into another crystal's structure, and relaxing or resizing it with learned potentials", "space_group": "C2/m", "cell": {"a": 7.247, "b": 12.131, "c": 7.913, "beta": 110.94}, "sites": [["Ta", "4g", 0, 0.1202, 0], ["Se", "4i", 0.1295, 0, 0.2957], ["Se", "4i", 0.319, 0, 0.1169], ["I", "8j", 0.2319, 0.2041, 0.7754]]}}, "values": {"formation_energy_eV_per_atom": -0.588, "energy_above_hull_meV_per_atom": 33, "cohesive_energy_eV_per_atom": 3.92, "band_gap_eV": 1.09, "gap_is_direct": false, "least_direct_gap_eV": 1.16, "density_g_per_cm3": 6.54, "volume_Å3_per_atom": 30.09, "magnetic_order": "none", "formation_energy_with_spin_orbit_eV_per_atom": -0.574, "band_gap_with_spin_orbit_eV": 1.06, "least_direct_gap_with_spin_orbit_eV": 1.14, "dimensions_of_bonding": 2, "is_polar": false, "nearest_neighbours_Å": {"Se–Se": 2.3, "Ta–Se": 2.61, "Ta–I": 2.97}, "neighbours": {"Ta": "4 Se (2 at 2.61 and 2 at 2.63 Å), 1 Ta at 2.89 Å and 4 I (2 at 2.97 and 2 at 2.98 Å)", "Se1": "1 Se at 2.30 Å and 2 Ta at 2.63 Å", "Se2": "1 Se at 2.30 Å and 2 Ta at 2.61 Å", "I": "2 Ta at 2.97 and 2.98 Å (106° apart)"}, "lowest_mixture_of_other_formulas": [{"formula": "TaI5", "space_group": "Pnma", "share_of_atoms": 0.427, "formation_energy_eV_per_atom": -0.528, "structure_is_from": "the Materials Project"}, {"formula": "TaSe3", "space_group": "P2_1/m", "share_of_atoms": 0.391, "formation_energy_eV_per_atom": -0.762, "structure_is_from": "the Materials Project"}, {"formula": "Ta7Se24I10", "space_group": "P-1", "share_of_atoms": 0.182, "formation_energy_eV_per_atom": -0.539, "structure_is_by_analogy": true}], "energy_above_that_mixture_meV_per_atom": 33}, "notes_on_the_results": {"notes": ["Through its 4 Se and 4 I, Ta shares a face with 1 Ta, and edges with 2 Ta.", "The strongest bonds, judged by their lengths, form layers, and the shortest contact between those is Se–Se at 3.81 Å.", "No lower state came from starting with parallel or opposed spins.", "The band gap is indirect, from a point near k = (0.01, 0.54, 0.48) to a point near k = (0.11, 1, 0.2). The least direct gap lies at a point near k = (0.16, 0.59, 0.27). Here k is in the reciprocal axes of the conventional cell.", "At its size, the gap in r²SCAN+rVV10 is typically 20 to 40% too narrow, by our tests, and can be under half the real one."]}, "run_times": {"relaxation_and_ground_state": ["The learned potential PET-MAD, first guess at the structure, which DFT may not use (10 atoms): 13 s on 4 vCPUs (Intel Xeon).", "Our DFT code, r²SCAN+rVV10 single point, 4 runs (10 atoms): from 12 s (3×3×3 k-mesh, light settings) to 30 s (32 k-points, spin-polarised) on 4 vCPUs (Intel Xeon), summing to 82 s.", "Our DFT code, r²SCAN+rVV10 relaxation, 2 runs (10 atoms): 10 s (32 k-points, 7 steps) and 18 s (135 k-points, 2 steps) on 16 vCPUs (Intel Xeon).", "Our DFT code, r²SCAN+rVV10 single point with band energies, 2 runs (10 atoms, 32 k-points): 12 s (bands at 55 k-points) and 14 s (bands at 78 k-points) on 16 vCPUs (Intel Xeon).", "Our DFT code, r²SCAN+rVV10 single point with band energies (10 atoms, 32 k-points, bands at 34 k-points): 36 s on 4 vCPUs (Intel Xeon).", "Our DFT code, r²SCAN+rVV10+SOC single point with band energies (10 atoms, 3×3×3 k-mesh, bands at 12 k-points): 17 s on 16 vCPUs (Intel Xeon).", "Together these used 28 vCPU-minutes."]}}